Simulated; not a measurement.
{"formula": "LaNi3PtB", "space_group": "P6/mmm", "property": "orbital make-up of the electronic states", "method": {"name": "r²SCAN, with Löwdin's projections of the states", "program": "our DFT code", "known_error": "In our tests on 61 crystals, our DFT code and VASP agreed within 0.05 eV on a centre and 1 point on a share nine times in ten, but another choice of orbitals often changes a share by 10 to 60% of itself, and typically moves a centre by 0.1 eV, or by 0.3 for an early metal's d and 0.7 for a metal's p."}, "notes": ["Our DFT code projects the states on free atoms' orbitals, made orthogonal by Löwdin's method, and our own script averages over energy, so counts and shares are approximate.", "A shell's centre is the mean energy of the middle 80% of its filled states, over all its element's atoms, and its marks are the means around their 10% and 90% points. Its count includes its share of the bonds, so a formally empty shell has one too.", "Energies are from the Fermi level, and states are counted down to −12 eV, or −17 for La 5d and B 2p. A shell may have gaps between its marks, so its centre is a mean and needn't be a level. Weight in a distant band can pull a mark far out, and the centre too.", "Densities of states are of both spins, and are converged to about 5%, except beside narrow peaks and in dips. Those at the Fermi level are averaged over about 0.1 eV, so beside a steep edge they take in its tail.", "The rest of the states lies in shells that aren't named, such as most elements' outer s, or in no orbital, as between the atoms. Most metals' empty p shells aren't projected on, so their neighbours' counts and shares take in part of that weight.", "The d shell of La is wide enough to take in part of the neighbours' states, so its weight in the filled states and at the Fermi level can be too high.", "The f shell of La is empty in the free atom, so its count is mixed in from other states, and its weight in the filled states and at the Fermi level depends much on the projection.", "These states are calculated without spin–orbit coupling, which would split Pt 5d."], "structure": {"cell": {"a": 5.19, "c": 7.109}, "sites": [["La", "1a", 0, 0, 0], ["La", "1b", 0, 0, 0.5], ["Ni", "6i", 0.5, 0, 0.3066], ["Pt", "2c", "1/3", "2/3", 0], ["B", "2d", "1/3", "2/3", 0.5]], "relaxed_in": "r²SCAN", "starting_structure": "a calculated one from the Open Quantum Materials Database"}, "values": {"filled_shells": {"La 5d": {"electrons_per_atom": 2.3, "centre_eV": -3.35, "lower_mark_eV": -6.9, "upper_mark_eV": -0.9}, "La 4f": {"electrons_per_atom": 0.3, "centre_eV": -2.36, "lower_mark_eV": -4.7, "upper_mark_eV": -0.8}, "Ni 3d": {"electrons_per_atom": 8.8, "centre_eV": -2.23, "lower_mark_eV": -4.1, "upper_mark_eV": -1.0}, "Pt 5d": {"electrons_per_atom": 9.0, "centre_eV": -3.17, "lower_mark_eV": -4.8, "upper_mark_eV": -1.0}, "B 2p": {"electrons_per_atom": 2.7, "centre_eV": -4.3, "lower_mark_eV": -6.7, "upper_mark_eV": -1.6}}, "states_at_the_fermi_level_per_eV_per_atom": 0.39, "mean_states_per_eV_per_atom_in_ranges_from_the_fermi_level": {"−1.5 to 0 eV": 1.08, "−0.3 to 0 eV": 0.34, "0 to 0.3 eV": 0.61, "0 to 1.5 eV": 0.5}, "shares_at_the_fermi_level_percent": {"Ni 3d": 47, "La 5d": 16, "B 2p": 10, "Pt 5d": 8, "La 4f": 2, "the rest": 17}, "states_at_the_fermi_level_per_eV_per_atom_of_its_element": {"La 5d": 0.37, "La 4f": 0.041, "Ni 3d": 0.37, "Pt 5d": 0.2, "B 2p": 0.24}}, "ground_state": {"method": "r²SCAN", "program": "our DFT code", "energy_above_hull_meV_per_atom": 37, "magnetic_order": "none"}, "notes_on_the_results": {"notes": ["Within 1.5 eV of the Fermi level the density of states, per eV and atom and averaged over about 0.1 eV, is highest (2.40) at −1.45 eV. Within 1.5 eV of the Fermi level it is lowest (0.28) at −0.35 eV."]}, "run_times": {"this_property": ["Our DFT code, r²SCAN single point with density of states (12 atoms, 320 k-points, 2,250-point k-mesh for the density of states): 25 s on 16 vCPUs (Intel Xeon)."]}}